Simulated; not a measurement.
{"formula": "ScAg", "space_group": "Pm-3m", "property": "relaxed structure and ground state", "method": {"name": "rVV10", "program": "VASP 6.6.1", "in_general": "The crystal is relaxed with density functional theory in VASP, a plane-wave PAW code, using rVV10, a nonlocal van der Waals functional, with spin. DFT starts from a learned potential's guess (PET-MAD or PET-OMat) where that lies near the starting structure, and from the starting structure too where the guess goes far. A few collinear magnetic orders are tried wherever a moment survives, and the relaxation keeps the starting symmetry unless such an order lowers it. All this is at 0 K, for perfectly ordered crystals, without zero-point energy, spin–orbit coupling or a Hubbard U. VASP gives the energies, forces and stresses, and our own optimiser moves the atoms and the cell, with the stress corrected for the finite cutoff."}, "structure": {"cell": {"a": 3.443}, "sites": [["Sc", "1a", 0, 0, 0], ["Ag", "1b", 0.5, 0.5, 0.5]], "relaxed_in": "rVV10", "starting_structure": "a measured one from the Crystallography Open Database", "before_relaxation": {"space_group": "Pm-3m", "cell": {"a": 3.412}, "sites": [["Sc", "1a", 0, 0, 0], ["Ag", "1b", 0.5, 0.5, 0.5]]}}, "values": {"volume_Å3_per_atom": 20.41, "density_g_per_cm3": 6.22, "formation_energy_eV_per_atom": -0.278, "band_gap_eV": 0.0, "magnetic_order": "none"}, "measured": ["Measured at an unlisted temperature: a = 3.412 Å (Transactions of the Metallurgical Society of AIME 224, 1082, 1962; COD 1509537). The relaxed volume is 2.8% larger."], "notes_on_the_results": {"notes": ["Relaxed ScAg: space group Pm-3m, 2 atoms in the primitive cell, 20.41 Å³ per atom, 6.22 g/cm³", "Neighbours: Sc has 8 Ag at 2.98 Å and 6 Sc at 3.44 Å. Ag has 8 Sc at 2.98 Å and 6 Ag at 3.44 Å.", "Formation energy: −0.278 eV per atom, from hcp Sc (space group P6_3/mmc) and fcc Ag (space group Fm-3m).", "Magnetism: no moments. No lower state came from starting with parallel spins.", "Band gap (rVV10): none, so it is a metal. The density of states at the Fermi level, averaged over about 0.1 eV, is 0.80 per eV per atom."]}, "run_times": {"this_calculation": ["VASP, rVV10 single point, 3 runs (2 atoms, light settings): from 14 s (11×11×11 k-mesh) to 25 s (11×11×11 k-mesh, spin-polarised) on 16 vCPUs, summing to 54 s.", "The learned potential PET-OMat, finite-difference Hessian to precondition DFT's relaxation, 2 runs (2 atoms): 6 to 8 s each on 4 vCPUs (Intel Xeon).", "VASP, rVV10 relaxation, 2 runs (2 atoms, 3 steps): 48 s (1,024 k-points) and 51 s (2,916 k-points) on 16 vCPUs (AMD EPYC).", "VASP, rVV10 single point with band energies (2 atoms, 1,024 k-points, bands at 118 k-points): 26 s on 16 vCPUs (Intel Xeon).", "Together these used 49 vCPU-minutes."]}}